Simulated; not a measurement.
{"formula": "Cs2RbNpO5", "space_group": "Immm", "property": "band gap", "method": {"name": "HSE06, without phonons or spin–orbit coupling, but for the values that name the coupling", "program": "dft", "known_error": "In our three tests on gaps that end in an empty f level, HSE06 without spin–orbit coupling lay 0 to 1.1 eV above the measured optical gap."}, "notes": ["The change that spin–orbit coupling makes to the gap is from HSE06 made self-consistent with it.", "Coordinates of k are in the reciprocal axes of the conventional cell."], "values": {"band_gap_eV": 3.03, "gap_type": "indirect", "valence_top_at": "zone-boundary point k = (0, 0, 1)", "conduction_bottom_at": "zone-boundary point k = (0.5, 0, 0.5)", "least_direct_gap_eV": 3.06, "least_direct_gap_at": "zone-boundary point k = (0, 0, 1)", "band_gap_with_spin_orbit_eV": 2.51, "least_direct_gap_with_spin_orbit_eV": 2.65}, "structure": {"cell": {"a": 4.362, "b": 6.491, "c": 13.701}, "sites": [["Cs", "4i", 0, 0, 0.2743], ["Rb", "2b", 0, 0.5, 0.5], ["Np", "2d", 0.5, 0, 0.5], ["O", "2c", 0.5, 0.5, 0], ["O", "8l", 0, 0.289, 0.1012]], "relaxed_in": "r²SCAN", "starting_structure": "a calculated one from the Alexandria database"}, "ground_state": {"method": "r²SCAN", "program": "dft", "energy_above_hull_meV_per_atom": 5, "band_gap_eV": 1.28, "band_gap_with_spin_orbit_eV": 0.88, "magnetic_order": "none"}, "run_times": {"this_property": ["HSE06 single point with band energies, 2 runs (9 atoms): 26 s (32 k-points, bands at 1 k-point) and 69 s (72 k-points, bands at 4 k-points) on 16 vCPUs (AMD EPYC).", "HSE06+SOC single point with band energies (9 atoms, 32 k-points, bands at 1 k-point): 2.0 min on 16 vCPUs (AMD EPYC).", "Together these used 57 vCPU-minutes."]}}